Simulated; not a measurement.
{"formula": "La2CuPdO6", "space_group": "P2_1/c", "property": "Bader charges", "method": {"name": "r²SCAN+U (U = 3 eV on Cu), with Bader's analysis of the density", "program": "our DFT code", "known_error": "In our tests on over 100 crystals, our DFT code's and VASP's mean charges of an element differed by 0.01 e in the median, and by about 0.3 e at most, in perchlorates, where our DFT code's match a calculation with all the electrons."}, "notes": ["A Bader charge is not an oxidation state: in a salt it's usually smaller, and in an alloy it also counts how the atoms share the space.", "Our own script averages the atoms' charges, and gives any maximum of the density on a bond between two like atoms of a non-metal or metalloid to those atoms.", "The remaining notes are on the crystal's structure and ground state.", "In our tests on ten oxides and oxychlorides of divalent Cu, the gap in r²SCAN with a U missed measured ones by 0.4 eV on average, and was from 1.0 too narrow to 0.4 too wide.", "r²SCAN+U can choose the wrong magnetic order, or give one to a crystal that really has none.", "Where Cu is beyond divalent, the gap and the moments can be false: r²SCAN with a U gave both to LaCuO₃, whose films are paramagnetic metals (Wang et al., arXiv:2504.07369, 2025)."], "structure": {"cell": {"a": 5.462, "b": 5.496, "c": 9.961, "beta": 123.91}, "sites": [["La", "4e", 0.2603, 0.0416, 0.7485], ["Cu", "2a", 0, 0, 0], ["Pd", "2d", 0.5, 0, 0.5], ["O", "4e", 0.1834, 0.0103, 0.2623], ["O", "4e", 0.2536, 0.7106, 0.0466], ["O", "4e", 0.3365, 0.2076, 0.0473]], "relaxed_in": "r²SCAN+U (U = 3 eV on Cu)", "starting_structure": "a calculated one from the Alexandria database"}, "values": {"mean_charges_e": {"La": 2.16, "Cu": 1.25, "Pd": 1.42, "O": -1.17}, "mean_basin_volumes_Å3": {"La": 17.5, "Cu": 8.4, "Pd": 10.7, "O": 11.7}}, "ground_state": {"method": "r²SCAN+U", "program": "our DFT code", "energy_above_hull_meV_per_atom": 0, "magnetic_order": "antiferromagnetic"}, "run_times": {"this_property": ["Our DFT code, r²SCAN+U single point with Bader charges (40 atoms, 80 k-points, spin-polarised): 2.1 min on 16 vCPUs (AMD EPYC)."]}}